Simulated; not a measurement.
{"formula": "Cs2NaPbBr5", "space_group": "Cmc2_1", "property": "orbital make-up of the electronic states", "method": {"name": "r²SCAN+rVV10, with Löwdin's projections of the states", "program": "our DFT code", "known_error": "In our tests on 61 crystals, our DFT code and VASP agreed within 0.05 eV on a centre and 1 point on a share nine times in ten, but another choice of orbitals often changes a share by 10 to 60% of itself, and typically moves a centre by 0.1 eV, or by 0.3 for an early metal's d and 0.7 for a metal's p."}, "notes": ["Our DFT code projects the states on free atoms' orbitals, made orthogonal by Löwdin's method, and our own script averages over energy, so counts and shares are approximate.", "A shell's centre is the mean energy of the middle 80% of its filled states, over all its element's atoms, and its marks are the means around their 10% and 90% points. Its count includes its share of the bonds, so a formally empty shell has one too.", "Energies are from the valence-band top, and states are counted down to −17 eV. A shell may have gaps between its marks, so its centre is a mean and needn't be a level. Weight in a distant band can pull a mark far out, and the centre too.", "The shares of the highest filled and the lowest empty state are means over any states that are degenerate with them. Those within 0.3 eV can differ, since a flatter band nearby can outweigh that state.", "The rest of the states lies in shells that aren't named, such as most elements' outer s, or in no orbital, as between the atoms. Most metals' empty p shells aren't projected on, so their neighbours' counts and shares take in part of that weight.", "The empty d shell of Cs isn't projected on, so the other atoms' shares take in part of that weight.", "These states are calculated without spin–orbit coupling, which would split Br 4p, Cs 5p and Pb 6p.", "The remaining notes are on the crystal's structure and ground state.", "Without spin–orbit coupling, the gap in r²SCAN+rVV10 of a halide of Tl or Pb is typically about 10% too narrow.", "With spin–orbit coupling a gap in r²SCAN+rVV10 is usually too narrow, so it needn't be nearer the real one than the gap without."], "caution": "The crystal's structure or ground state is in some doubt; see the notes after the results.", "structure": {"cell": {"a": 4.661, "b": 19.78, "c": 14.512}, "sites": [["Cs", "4a", 0, 0.1064, 0], ["Cs", "4a", 0, 0.136, 0.3894], ["Na", "4a", 0, 0.4829, 0.2256], ["Pb", "4a", 0, 0.209, 0.6831], ["Br", "4a", 0, 0.0621, 0.6378], ["Br", "4a", 0, 0.2824, 0.047], ["Br", "4a", 0, 0.3142, 0.3192], ["Br", "4a", 0, 0.3646, 0.6915], ["Br", "4a", 0, 0.5066, 0.4122]], "relaxed_in": "r²SCAN+rVV10", "starting_structure": "a calculated one from the Alexandria database"}, "values": {"filled_shells": {"Cs 5p": {"electrons_per_atom": 6.0, "centre_eV": -6.43, "lower_mark_eV": -6.6, "upper_mark_eV": -6.3}, "Pb 6s": {"electrons_per_atom": 2.0, "centre_eV": -6.26, "lower_mark_eV": -7.3, "upper_mark_eV": -0.6}, "Pb 6p": {"electrons_per_atom": 1.4, "centre_eV": null, "lower_mark_eV": null, "upper_mark_eV": -1.7}, "Br 4p": {"electrons_per_atom": 5.6, "centre_eV": -0.99, "lower_mark_eV": -2.2, "upper_mark_eV": -0.2}}, "shares_within_0.3_eV_of_the_valence_band_top_percent": {"Br 4p": 93, "Pb 6s": 4, "the rest": 3}, "shares_within_0.3_eV_of_the_conduction_band_bottom_percent": {"Pb 6p": 77, "Br 4p": 10, "the rest": 13}, "shares_of_the_highest_filled_state_percent": {"Br 4p": 84, "Pb 6s": 14, "the rest": 1}, "shares_of_the_lowest_empty_state_percent": {"Pb 6p": 76, "Br 4p": 8, "the rest": 17}}, "ground_state": {"method": "r²SCAN+rVV10", "program": "our DFT code", "energy_above_hull_meV_per_atom": 37, "magnetic_order": "none"}, "notes_on_the_results": {"notes": ["Part of Pb 6p lies far down, among the s bands, which pull its lower mark down to −13.2 eV, and can pull its centre too, which comes out at −3.20 eV, so neither is given as a value.", "The highest energy at which Cs 5p holds most of the states is −6.25 eV, and the next band begins 3.70 eV above that.", "The remaining notes are on the crystal's structure and ground state.", "The crystal's relaxation moved far from the starting structure."]}, "run_times": {"this_property": ["Our DFT code, r²SCAN+rVV10 single point with density of states (18 atoms, 108 k-points, 576-point k-mesh for the density of states): 3.8 min on 16 vCPUs (Intel Xeon)."]}}